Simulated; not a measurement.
{"formula": "Sc3Hf2Si4", "space_group": "P4_12_12", "property": "orbital make-up of the electronic states", "method": {"name": "r²SCAN, with Löwdin's projections of the states", "program": "our DFT code", "known_error": "In our tests on 61 crystals, our DFT code and VASP agreed within 0.05 eV on a centre and 1 point on a share nine times in ten, but another choice of orbitals often changes a share by 10 to 60% of itself, and typically moves a centre by 0.1 eV, or by 0.3 for an early metal's d and 0.7 for a metal's p."}, "notes": ["Our DFT code projects the states on free atoms' orbitals, made orthogonal by Löwdin's method, and our own script averages over energy, so counts and shares are approximate.", "A shell's centre is the mean energy of the middle 80% of its filled states, over all its element's atoms, and its marks are the means around their 10% and 90% points. Its count includes its share of the bonds, so a formally empty shell has one too.", "Energies are from the Fermi level, and states are counted down to −17 eV. A shell may have gaps between its marks, so its centre is a mean and needn't be a level. Weight in a distant band can pull a mark far out, and the centre too.", "Densities of states are of both spins, and are converged to about 5%, except beside narrow peaks and in dips. Those at the Fermi level are averaged over about 0.1 eV, so beside a steep edge they take in its tail.", "The rest of the states lies in shells that aren't named, such as most elements' outer s, or in no orbital, as between the atoms. Most metals' empty p shells aren't projected on, so their neighbours' counts and shares take in part of that weight.", "The d shell of Sc is wide enough to take in part of the neighbours' states, so its weight in the filled states and at the Fermi level can be too high.", "These states are calculated without spin–orbit coupling, which would split Hf 5d."], "structure": {"cell": {"a": 7.162, "c": 12.948}, "sites": [["Sc", "4a", 0.1776, 0.1776, 0], ["Sc", "8b", 0.0052, 0.6506, 0.7151], ["Hf", "8b", -0.0012, 0.8578, 0.1232], ["Si", "8b", 0.0529, 0.2988, 0.8129], ["Si", "8b", 0.1476, 0.7926, 0.927]], "relaxed_in": "r²SCAN", "starting_structure": "a calculated one from the Materials Project"}, "values": {"filled_shells": {"Sc 3d": {"electrons_per_atom": 1.9, "centre_eV": -1.73, "lower_mark_eV": -5.6, "upper_mark_eV": -0.2}, "Hf 5d": {"electrons_per_atom": 3.3, "centre_eV": -2.32, "lower_mark_eV": -6.6, "upper_mark_eV": -0.3}, "Si 3p": {"electrons_per_atom": 3.1, "centre_eV": -2.91, "lower_mark_eV": -5.7, "upper_mark_eV": -1.2}}, "states_at_the_fermi_level_per_eV_per_atom": 0.61, "mean_states_per_eV_per_atom_in_ranges_from_the_fermi_level": {"−1.5 to 0 eV": 0.51, "−0.3 to 0 eV": 0.73, "0 to 0.3 eV": 0.6, "0 to 1.5 eV": 0.47}, "shares_at_the_fermi_level_percent": {"Sc 3d": 46, "Hf 5d": 36, "Si 3p": 10, "the rest": 8}, "states_at_the_fermi_level_per_eV_per_atom_of_its_element": {"Sc 3d": 0.85, "Hf 5d": 0.99, "Si 3p": 0.13}}, "ground_state": {"method": "r²SCAN", "program": "our DFT code", "energy_above_hull_meV_per_atom": 26, "magnetic_order": "none"}, "notes_on_the_results": {"notes": ["Within 1.5 eV of the Fermi level the density of states, per eV and atom and averaged over about 0.1 eV, is highest (0.81) at +0.35 eV. It stays above half of that from −0.83 to +0.72 eV. Within 1.5 eV of the Fermi level it is lowest (0.15) at −0.95 eV."]}, "run_times": {"this_property": ["Our DFT code, r²SCAN single point with density of states (36 atoms, 75 k-points, 405-point k-mesh for the density of states): 3.1 min on 16 vCPUs (AMD EPYC)."]}}